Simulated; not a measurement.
{"formula": "HoAu2", "space_group": "I4/mmm", "property": "relaxed structure and ground state", "method": {"name": "r²SCANh", "program": "our DFT code", "in_general": "The crystal is relaxed with density functional theory in our DFT code, a plane-wave PAW code, using r²SCANh, a hybrid of r²SCAN with a tenth of exact exchange, with spin. DFT starts from a learned potential's guess (PET-MAD or PET-OMat) where that lies near the starting structure, and from the starting structure too where the guess goes far. A few collinear magnetic orders are tried wherever a moment survives, and the relaxation keeps the starting symmetry unless such an order lowers it. All this is at 0 K, for perfectly ordered crystals, without zero-point energy, spin–orbit coupling, a Hubbard U or long-range dispersion forces. Here r²SCAN relaxes each crystal first and searches its magnetic orders. r²SCANh then relaxes it again on a coarser k-mesh, and its energy is corrected to the usual mesh by the change that r²SCAN shows between the two. That leaves an error of about 2 meV per atom in an insulator, and up to 20 in a metal. Where both functionals give a crystal no moments and a gap of over 0.15 eV, and r²SCAN shows that the coarser mesh displaces its structure, that is corrected in the same way.", "caveats": ["Holding 4f in the core can leave false steps in formation energy against La and Lu, which keep it in the valence. We haven't measured them in r²SCANh. A frozen 4f shell overstates the lanthanides' contraction. In our r²SCAN tests against measured cells, insulators' volumes were typically 2% too large with Pr or Nd and 1 to 2% too small with Dy to Tm, against 0.5% too large with Y, La or Lu.", "Our PAW files hold the 4f electrons of Ho in the core, as those of a trivalent ion, so its 4f moments and levels are left out unless a method treats that shell by name."]}, "notes": ["Ho is calculated as trivalent, with its 4f electrons held in the core, so their moment and levels are left out. Its PAW file is pslibrary's, regenerated by Quantum ESPRESSO 7.5's atomic code with an added f projector that was set by agreement with VASP.", "Holding 4f in the core can leave false steps in formation energy against La and Lu, which keep it in the valence. We haven't measured them in r²SCANh. A frozen 4f shell overstates the lanthanides' contraction. In our r²SCAN tests against measured cells, insulators' volumes were typically 2% too large with Pr or Nd and 1 to 2% too small with Dy to Tm, against 0.5% too large with Y, La or Lu.", "r²SCANh began from r²SCAN's result, and ran on a coarser k-mesh. Its energy is corrected to the usual mesh by the change that r²SCAN shows between the two, which in a metal leaves it uncertain by 5 to 20 meV per atom."], "values": {"volume_Å3_per_atom": 20.34, "density_g_per_cm3": 15.21, "formation_energy_eV_per_atom": -0.958, "band_gap_eV": 0.0, "magnetic_order_without_4f_moments": "none"}, "structure": {"cell": {"a": 3.694, "c": 8.946}, "sites": [["Ho", "2a", 0, 0, 0], ["Au", "4e", 0, 0, 0.3352]], "relaxed_in": "r²SCANh", "starting_structure": "a measured one from the Crystallography Open Database", "before_relaxation": {"space_group": "I4/mmm", "cell": {"a": 3.677, "c": 8.94}, "sites": [["Ho", "2a", 0, 0, 0], ["Au", "4e", 0, 0, 0.333]]}}, "measured": ["Measured at an unlisted temperature: a = 3.677 Å and c = 8.940 Å (Atoji, The Journal of Chemical Physics, 1972; COD 1510419). The relaxed volume is 1.0% larger. In the measured cell, the relaxed fractional coordinates put every atom within 0.02 Å of its measured place."], "notes_on_the_results": {"notes": ["Relaxed HoAu₂: space group I4/mmm, 3 atoms in the primitive cell, 20.34 Å³ per atom, 15.21 g/cm³", "Neighbours: Ho has 10 Au at 3.00 Å and 4 Ho at 3.69 Å. Au has 5 Au (1 at 2.95 and 4 at 3.02 Å) and 5 Ho at 3.00 Å.", "Formation energy: −0.958 eV per atom, from hcp Ho (space group P6_3/mmc, with weak ferromagnetic 5d moments in r²SCANh) and fcc Au (space group Fm-3m).", "Magnetism: no moments. Ho's 4f moment is left out, since its 4f electrons are held in the core. No lower state with moments came from a search in r²SCAN.", "r²SCAN had relaxed the crystal to 20.44 Å³ per atom.", "Band gap (r²SCANh): none, so it is a metal."]}, "run_times": {"this_calculation": ["Our DFT code, r²SCAN single point, 6 runs (3 atoms): from 3 s (512 k-points, spin-polarised, light settings) to 8 s (3,888 k-points) on 4 vCPUs (AMD EPYC), summing to 28 s.", "Our DFT code, r²SCAN relaxation (3 atoms, 600 k-points, 6 steps): 6 s on 4 vCPUs (AMD EPYC).", "Our DFT code, r²SCAN relaxation (3 atoms, 3,888 k-points, 5 steps): 11 s on 16 vCPUs (Intel Xeon).", "Our DFT code, r²SCANh relaxation (3 atoms, 432 k-points, 4 steps): 1.9 min on 16 vCPUs (AMD EPYC).", "Together these used 35 vCPU-minutes."]}}